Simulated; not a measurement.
{"formula": "C14H20N2O2", "space_group": "P2_1/c", "property": "Bader charges", "method": {"name": "r²SCAN+rVV10, with Bader's analysis of the density", "program": "our DFT code", "known_error": "In our tests on over 100 crystals, our DFT code's and VASP's mean charges of an element differed by 0.01 e in the median, and by about 0.3 e at most, in perchlorates, where our DFT code's match a calculation with all the electrons."}, "notes": ["Sites are numbered by element in the order of the structure's list, and are given only where an element's atoms differ by 0.05 e or more.", "A Bader charge is not an oxidation state: in a salt it's usually smaller, and in an alloy it also counts how the atoms share the space.", "Our own script averages the atoms' charges, and gives any maximum of the density on a bond between two like atoms of a non-metal or metalloid to those atoms.", "The remaining notes are on the crystal's structure and ground state.", "In a crystal of molecules, the gap in r²SCAN+rVV10 was typically 35 to 45% narrower than by G₀W₀ in our tests."], "values": {"mean_charges_e": {"C": 0.28, "H": 0.03, "O": -1.12, "N": -1.16}, "charges_of_unlike_sites_e": {"C1": 0.51, "C2": 0.33, "C3": 0.5, "C4": -0.05, "C5": 0.36, "C6": 0.36, "C7": -0.06, "H1": 0.02, "H2": 0.07, "H3": 0.0, "H4": 0.02, "H5": 0.07, "H6": 0.01, "H7": 0.05, "H8": 0.01, "H9": 0.05, "H10": 0.02}, "mean_basin_volumes_Å3": {"C": 8.6, "H": 6.5, "O": 13.0, "N": 11.8}}, "structure": {"cell": {"a": 6.721, "b": 8.019, "c": 11.122, "beta": 91.86}, "sites": [["C", "4e", 0.0209, -0.0038, 0.1763], ["C", "4e", 0.0766, 0.5075, 0.2035], ["C", "4e", 0.2513, 0.6139, 0.4227], ["C", "4e", 0.3334, 0.0976, 0.515], ["C", "4e", 0.361, 0.6323, 0.3067], ["C", "4e", 0.397, 0.5058, 0.1103], ["C", "4e", 0.4334, 0.1038, 0.4078], ["H", "4e", 0.0135, 0.124, 0.867], ["H", "4e", 0.028, 0.0993, 0.6498], ["H", "4e", 0.0262, 0.6215, 0.1564], ["H", "4e", 0.1821, 0.0071, 0.1891], ["H", "4e", 0.206, 0.1788, 0.5249], ["H", "4e", 0.2866, 0.4924, 0.4644], ["H", "4e", 0.2953, 0.7136, 0.4847], ["H", "4e", 0.3402, 0.7602, 0.2717], ["H", "4e", 0.3796, 0.1909, 0.3396], ["H", "4e", 0.48, 0.1166, 0.1729], ["O", "4e", 0.0421, 0.6264, 0.4025], ["N", "4e", 0.2944, 0.5079, 0.2188]], "relaxed_in": "r²SCAN+rVV10", "starting_structure": "a measured one from the Crystallography Open Database"}, "ground_state": {"method": "r²SCAN+rVV10", "program": "our DFT code", "energy_above_hull_meV_per_atom": 185, "magnetic_order": "none"}, "notes_on_the_results": {"notes": ["The remaining notes are on the crystal's structure and ground state.", "Its volume ends 5% smaller than in the measured structure from which it began. The calculation leaves out thermal and zero-point expansion."]}, "run_times": {"this_property": ["Our DFT code, r²SCAN+rVV10 single point with Bader charges (76 atoms, 72 k-points): 25 s on 16 vCPUs (AMD EPYC)."]}}